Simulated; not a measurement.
{"material": "HfO2 with Al on 6.25% of the cation sites and compensating vacancies on 1.56% of the O sites, as a (111) film at -1% biaxial strain", "series": ["Fluorite oxides with 2 Al on cation sites and 1 anion vacancy, in a cell of 32 formula units, as a (111) film at -1% strain: the host changes", "HfO2 with 2 Al on cation sites and 1 anion vacancy, in a cell of 32 formula units, as a (111) film: the strain changes", "HfO2 with 2 X on cation sites and 1 anion vacancy, in a cell of 32 formula units, as a (111) film at -1% strain: the element X changes"], "method": "Plane-wave PAW DFT in our DFT code, with static nuclei, in a neutral periodic cell of 32 formula units, Hf30Al2O63. Structures were searched with the learned potential PET-MAD, which also proposed the steps, and relaxed on r²SCAN+rVV10's forces at the k-point (¼, ¼, ¼). Values in r²SCAN, PBEsol and LDA are each relaxed again in that functional, on its own lattice, and HSE06's are single points on the r²SCAN+rVV10 structures. Energies, gaps and charges are taken on four k-points that include Γ, after a search for lower electronic states, which also tries spin in the main method, and in the others if the gap is narrow. A gap is between the last filled and the first empty level there, a defect's included. The smooth cutoff is centred at 570 eV, or 510 eV in HSE06. The film is a bulk cell with no surfaces, whose plane is held at this strain from the same composition's stress-free polar phase (positive is tensile). It can stretch and shear out of that plane. The polar phase's long axis is a, its polar and spacer layers alternate along b, and its polar axis is c. Space groups are those of the pure oxides. The starting state was tested for a plateau by relaxing its atoms further, towards 0.001 eV/Å, and then its cell if they moved, and any fall of over 0.5 meV per formula unit was kept. The reversed states and any minimum on a route weren't tested so. The cations are in one fixed quasi-random arrangement. Coordinations are Hoppe's effective ones, with their weighted bond lengths. The dopants' and vacancies' sites aren't searched again in the reversed state, so it can differ in energy. Uniform reversal is a climbing elastic band on which the rows of anions along c are held in step, as is the ions' net shift along a and b. The atoms are otherwise free. A barrier is its top over the starting state. That top wasn't tested for a second unstable direction, so a lower way may lie beside it. The polarisation is half the charge that a reversal moves along c, by Berry phases. Those phases, and the images' and the reversed state's energies, are at (¼, ¼, ¼). The steepest slope is the field along c at which the band's own path would run downhill throughout. Nothing is relaxed in a field, so it only estimates the intrinsic coercive field. Real films switch by nuclei and moving walls, at lower fields. The free path holds no atoms, and its barrier depends on the cell's size. It was searched with PET-MAD, on which its way between the saddles rests. The other methods have only the saddle that is highest in the main one.", "known_errors": ["The checks against measurements give mean differences, for r²SCAN+rVV10 unless another method is named. Our marks were set beforehand. A value's is in brackets, and changes between compositions or stresses have to be within 50% of their size, with 80% going the right way.", "The polarisation by the tetragonal route, against spontaneous ones inferred from Y-doped HfO2 films: 12% off on 3 values (mark 20%). This met our marks.", "That polarisation, against √3 times the remanent one of (111) HfO2 films with Ce, Y or Zr: 2.1 times as large on 5 values (mark 20%); the changes are 46% off; 2 of 2 go the right way. This missed our marks. A remanent value counts only the part of a film that is polar and switches.", "The steepest slope of a uniform reversal's energy against its polarisation, on the route where it's least, against the coercive fields along c of (111) HfO2 films with Ce, Y or Zr: 7.7 times as large on 5 values (mark 50%). This missed our marks. Films switch by nuclei and moving walls.", "Barriers have no measured values. Other dopants weren't checked, nor the effects of vacancies or strain.", "VASP's r²SCAN+rVV10 differs by 4% on 22 barriers (of 74 meV per formula unit on average).", "In undoped crystals, on 24 barriers (of 106 meV per formula unit on average), the differences from the RPA are 5% for r²SCAN+rVV10, 7% for r²SCAN, 5% for PBEsol, 9% for LDA and 12% for HSE06.", "The free path is searched twice, the second time harder, and the lower sound one is kept. ", "Our DFT code warns that the Berry phases' mesh is coarse, but 2×2×4 k-points changed 15 polarisations by 0.3% at most.", "Another quasi-random arrangement of the dopants changed 48 uniform barriers by 11% on average, and 37 meV per formula unit at most."], "doubts": ["Some of these results are doubtful; see the notes after them."], "starting_state": {"r²SCAN+rVV10": {"a_b_c_A": [5.201, 4.989, 5.007], "angles_deg": [89.3, 89.4, 89.2], "volume_per_cation_site_A3": 32.47, "by_element": {"Al": {"coordination": 5.0, "bond_A": 1.895, "bader_charge_e": 2.6}, "Hf": {"coordination": 6.6, "bond_A": 2.117, "bader_charge_e": 2.73}, "O": {"coordination": 3.3, "bond_A": 2.101, "bader_charge_e": -1.38}}, "mean_anion_shifts_from_fluorite_A": {"tetragonal_along_a": 0.348, "polar_along_c": 0.244, "antipolar_along_c": 0.249}, "mean_stress_in_the_plane_GPa": -3.8}, "gap_eV": {"r²SCAN+rVV10": 4.36, "HSE06": 5.5}}, "uniform_reversal": {"by the tetragonal structure": {"motion": "The threefold oxygens go back through their fluorite sites, and the same layers end polar.", "barrier_meV_per_formula_unit": {"r²SCAN+rVV10": 48.3, "r²SCAN": 41.0, "PBEsol": 44.0, "LDA": 50.2, "HSE06": 35.8}, "polarisation_uC_per_cm2": {"r²SCAN+rVV10": 45.1, "r²SCAN": 42.1, "PBEsol": 45.9, "LDA": 48.9}, "steepest_slope_as_a_field_there_and_back_MV_per_cm": {"r²SCAN+rVV10": [8.0, 5.3], "r²SCAN": [11.6, 3.7], "PBEsol": [7.9, 5.2], "LDA": [7.6, 6.5]}, "reversed_state's_energy_meV_per_formula_unit": {"r²SCAN+rVV10": 35.3, "r²SCAN": 32.9, "PBEsol": 31.1, "LDA": 34.6}, "r²SCAN+rVV10": {"tetragonal_minimum": "a distorted one, in which only 61% of the Hf and Zr that could have eight bonds keep them", "polarisation_normal_to_the_film_uC_per_cm2": 26.7, "anions'_mean_travel_against_the_cations_A": 0.477, "effective_charge_of_an_anion_over_that_travel_e": -1.95, "images": {"charge_switched_uC_per_cm2": [0.0, 5.6, 11.1, 16.2, 21.9, 26.5, 30.9, 42.6, 56.2, 70.0, 76.0, 82.9, 90.3], "energy_meV_per_formula_unit": [0.0, 3.6, 11.2, 19.2, 23.5, 22.1, 21.0, 26.7, 41.4, 48.7, 47.2, 40.7, 35.3], "largest_force_left_eV_per_A": 0.03}}, "top": {"r²SCAN+rVV10": {"a_b_c_A": [5.259, 5.012, 5.046], "angles_deg": [88.6, 88.3, 88.3], "volume_per_cation_site_A3": 33.21, "by_element": {"Al": {"coordination": 5.1, "bond_A": 1.906, "bader_charge_e": 2.6}, "Hf": {"coordination": 6.1, "bond_A": 2.108, "bader_charge_e": 2.73}, "O": {"coordination": 3.1, "bond_A": 2.094, "bader_charge_e": -1.38}}, "mean_anion_shifts_from_fluorite_A": {"tetragonal_along_a": 0.349, "polar_along_c": -0.124, "antipolar_along_c": -0.153}, "mean_stress_in_the_plane_GPa": -0.4}, "gap_eV": {"r²SCAN+rVV10": 4.34, "HSE06": 5.49}}}, "with the layers changing roles": {"motion": "The spacer layers turn polar as the polar ones turn into spacers. Halfway is the Pbcn structure, or the tetragonal one where the antipolar shift vanishes.", "barrier_meV_per_formula_unit": {"r²SCAN+rVV10": 55.1, "r²SCAN": 40.0, "PBEsol": 51.4, "HSE06": 30.6}, "HSE06_along_the_band": {"about": "The r²SCAN+rVV10 top is image 5, where the start is 0. HSE06 was run on each inner image whose r²SCAN+rVV10 energy over the start is positive and exceeds 80% of HSE06's at that top, and its highest counts as its top. Its own path wasn't relaxed.", "energy_by_image_meV_per_formula_unit": {"3": 24.5, "4": 30.6, "5": 30.2, "6": 29.2, "7": 29.2, "8": 26.4, "9": 26.5, "10": 21.8, "11": 13.9}}, "another_way": "In r²SCAN+rVV10 this band keeps an antipolar shift halfway, as the Pbcn structure does. A second band to the same state, begun by the tetragonal structure, has a barrier of 46.6 meV per formula unit. So this route's other values aren't for the lowest way to that state.", "polarisation_uC_per_cm2": {"r²SCAN+rVV10": 44.1, "r²SCAN": 41.7, "PBEsol": 44.8, "LDA": 47.4}, "steepest_slope_as_a_field_there_and_back_MV_per_cm": {"r²SCAN+rVV10": [10.1, 8.6], "r²SCAN": [8.5, 6.4], "PBEsol": [9.3, 8.1]}, "reversed_state's_energy_meV_per_formula_unit": {"r²SCAN+rVV10": 17.4, "r²SCAN": 15.3, "PBEsol": 16.9, "LDA": 20.2}, "no_field": "In LDA the band takes another way, or is too irregular for one.", "antipolar_shift_near_halfway_A": {"r²SCAN+rVV10": 0.21, "r²SCAN": 0.24, "PBEsol": 0.2, "LDA": 0.03}, "r²SCAN+rVV10": {"polarisation_normal_to_the_film_uC_per_cm2": 26.1, "anions'_mean_travel_against_the_cations_A": 0.467, "effective_charge_of_an_anion_over_that_travel_e": -1.95, "images": {"charge_switched_uC_per_cm2": [0.0, 8.5, 17.9, 27.2, 36.1, 45.2, 47.2, 47.2, 57.6, 64.5, 72.3, 80.5, 88.1], "energy_meV_per_formula_unit": [0.0, 6.6, 22.9, 40.7, 51.7, 55.5, 55.3, 55.3, 52.4, 48.8, 38.4, 24.3, 17.4], "largest_force_left_eV_per_A": 0.04}}, "top": {"r²SCAN+rVV10": {"a_b_c_A": [5.363, 4.977, 5.082], "angles_deg": [88.5, 86.8, 87.5], "volume_per_cation_site_A3": 33.82, "by_element": {"Al": {"coordination": 4.8, "bond_A": 1.869, "bader_charge_e": 2.59}, "Hf": {"coordination": 5.9, "bond_A": 2.094, "bader_charge_e": 2.73}, "O": {"coordination": 2.9, "bond_A": 2.077, "bader_charge_e": -1.38}}, "mean_anion_shifts_from_fluorite_A": {"tetragonal_along_a": 0.402, "polar_along_c": 0.006, "antipolar_along_c": 0.21}, "mean_stress_in_the_plane_GPa": -1.0}, "gap_eV": {"r²SCAN+rVV10": 4.35, "HSE06": 5.5}}}, "across the cation planes": {"motion": "The threefold oxygens go on through a plane of cations, by the Pbcm structure. That moves charge the opposite way to the other two routes.", "barrier_meV_per_formula_unit": {"r²SCAN+rVV10": 147.2, "r²SCAN": 161.3, "PBEsol": 145.8, "LDA": 140.4, "HSE06": 172.8}, "polarisation_uC_per_cm2": {"r²SCAN+rVV10": 71.6, "r²SCAN": 73.1, "PBEsol": 70.9, "LDA": 70.6}, "steepest_slope_as_a_field_there_and_back_MV_per_cm": {"r²SCAN+rVV10": [19.1, 16.0], "r²SCAN": [20.0, 16.9], "PBEsol": [19.1, 16.4], "LDA": [19.7, 16.9]}, "reversed_state's_energy_meV_per_formula_unit": {"r²SCAN+rVV10": 10.7, "r²SCAN": 11.1, "PBEsol": 8.6, "LDA": 8.7}, "r²SCAN+rVV10": {"polarisation_normal_to_the_film_uC_per_cm2": 42.3, "anions'_mean_travel_against_the_cations_A": 0.727, "effective_charge_of_an_anion_over_that_travel_e": -2.03, "images": {"charge_switched_uC_per_cm2": [0.0, 6.8, 16.1, 30.9, 50.9, 76.9, 94.1, 110.2, 124.6, 135.8, 143.1], "energy_meV_per_formula_unit": [0.0, 6.8, 35.1, 85.2, 125.6, 147.1, 134.3, 99.2, 55.0, 21.5, 10.7], "largest_force_left_eV_per_A": 0.03}}, "top": {"r²SCAN+rVV10": {"a_b_c_A": [5.205, 4.932, 4.974], "angles_deg": [90.3, 89.7, 89.8], "volume_per_cation_site_A3": 31.92, "by_element": {"Al": {"coordination": 5.1, "bond_A": 1.915, "bader_charge_e": 2.59}, "Hf": {"coordination": 6.3, "bond_A": 2.114, "bader_charge_e": 2.71}, "O": {"coordination": 3.1, "bond_A": 2.088, "bader_charge_e": -1.38}}, "mean_anion_shifts_from_fluorite_A": {"tetragonal_along_a": 0.365, "polar_along_c": 0.631, "antipolar_along_c": 0.629}, "mean_stress_in_the_plane_GPa": -1.2}, "gap_eV": {"r²SCAN+rVV10": 3.99, "HSE06": 5.15}}}}, "easiest_uniform_route": {"r²SCAN+rVV10": "with the layers changing roles or by the tetragonal structure (within 2 meV)", "note": "r²SCAN+rVV10 counts the second band with the layers changing roles. The other methods have only the first bands."}, "lowest_free_path_found": {"search": "PET-MAD relaxed 14 paths, towards 3 reversed states. The one that was kept, by its r²SCAN+rVV10 top, began as the route with the layers changing roles, taken as a moving front. It has 2 high summits in PET-MAD, of which r²SCAN+rVV10 refined 2. No path began from the second, lower band with the layers changing roles, which might have led to a lower one.", "barrier_meV_per_formula_unit": {"r²SCAN+rVV10": 22.7}, "r²SCAN+rVV10": {"barrier_eV_per_cell": 0.73, "barrier_over_the_lowest_uniform_one": 0.49, "rows_of_oxygen_at_the_top": {"under a fifth of the way": 5, "on their way": 6, "over four fifths of the way": 5}}, "top": {"r²SCAN+rVV10": {"a_b_c_A": [5.233, 5.079, 5.076], "angles_deg": [87.5, 88.3, 87.9], "volume_per_cation_site_A3": 33.66, "by_element": {"Al": {"coordination": 4.3, "bond_A": 1.841, "bader_charge_e": 2.59}, "Hf": {"coordination": 6.2, "bond_A": 2.108, "bader_charge_e": 2.72}, "O": {"coordination": 3.0, "bond_A": 2.089, "bader_charge_e": -1.38}}, "mean_anion_shifts_from_fluorite_A": {"tetragonal_along_a": 0.359, "polar_along_c": 0.011, "antipolar_along_c": 0.057}, "mean_stress_in_the_plane_GPa": 0.1}, "gap_eV": {"r²SCAN+rVV10": 4.79, "HSE06": 5.96}}}, "changes": {"from": "HfO2 with Al on 6.25% of the cation sites and compensating vacancies on 1.56% of the O sites, as a (111) film at 0% biaxial strain", "the barrier to uniform reversal by the tetragonal structure, in meV per formula unit": {"r²SCAN+rVV10": -7.6, "r²SCAN": -9.4, "PBEsol": -7.8, "LDA": -6.4, "HSE06": -10.1, "methods_agree_on_the_sign": "yes"}, "the barrier to uniform reversal with the layers changing roles, in meV per formula unit": {"r²SCAN+rVV10": -6.6, "r²SCAN": -2.7, "PBEsol": -8.0, "HSE06": -5.0, "methods_agree_on_the_sign": "yes among these, but there is no value in LDA", "note": "The other case's record lists a doubt on this."}, "the barrier to uniform reversal across the cation planes, in meV per formula unit": {"r²SCAN+rVV10": -10.8, "r²SCAN": -10.4, "PBEsol": -10.4, "LDA": -11.5, "HSE06": -10.9, "methods_agree_on_the_sign": "yes"}, "the barrier on the lowest free path found, in meV per formula unit": {"r²SCAN+rVV10": -21.6, "note": "The two paths lead to different reversed states, by different routes, which the methods can rank differently."}, "the polarisation that reverses by the tetragonal structure, in μC/cm²": {"r²SCAN+rVV10": 0.8, "r²SCAN": 0.5, "PBEsol": 0.6, "LDA": 0.6, "methods_agree_on_the_sign": "yes"}, "the polarisation that reverses across the cation planes, in μC/cm²": {"r²SCAN+rVV10": -0.8, "r²SCAN": -0.9, "PBEsol": -0.5, "LDA": 0.0, "methods_agree_on_the_sign": "too close to tell"}}, "r²SCAN+rVV10_structure_at_the_top_by_the_tetragonal_structure": {"cell_A": [[10.516, 0.125, 0.126], [0.175, 10.021, 0.126], [0.175, 0.125, 10.09]], "fractional_positions": {"Al": "0.9763 0.9846 0.0112; 0.2795 0.5081 0.2826", "Hf": "0.0012 0.0030 0.5137; 0.0063 0.2386 0.2522; 0.0146 0.2238 0.7778; 0.9818 0.4964 0.0072; 0.9920 0.4979 0.5034; 0.0064 0.7488 0.2586; 0.9896 0.7340 0.7594; 0.2702 0.0208 0.2852; 0.2664 0.0183 0.7693; 0.2549 0.2649 0.0331; 0.2321 0.2711 0.5152; 0.2568 0.5074 0.7814; 0.2476 0.7407 0.0469; 0.2318 0.7465 0.5238; 0.4813 0.9953 0.0244; 0.4905 0.0007 0.5304; 0.5181 0.2439 0.2831; 0.5118 0.2391 0.7854; 0.4899 0.5036 0.0309; 0.4836 0.5014 0.5271; 0.5116 0.7452 0.2810; 0.5039 0.7364 0.7792; 0.7670 0.9998 0.2797; 0.7639 0.9962 0.7793; 0.7437 0.2372 0.0255; 0.7401 0.2378 0.5285; 0.7619 0.4997 0.2755; 0.7566 0.4942 0.7698; 0.7425 0.7466 0.0272; 0.7370 0.7372 0.5293", "O": "0.1666 0.1390 0.1622; 0.1064 0.1410 0.4034; 0.1522 0.1258 0.6484; 0.1023 0.0703 0.8979; 0.0840 0.3617 0.1056; 0.1672 0.4078 0.3795; 0.0698 0.3522 0.6163; 0.1653 0.3469 0.8631; 0.1669 0.6262 0.1866; 0.0807 0.6606 0.4238; 0.1395 0.6142 0.6567; 0.1043 0.6338 0.9070; 0.0824 0.8565 0.0874; 0.1641 0.8852 0.3793; 0.0882 0.8673 0.6419; 0.4103 0.1411 0.1498; 0.3613 0.1472 0.4070; 0.4006 0.1303 0.6614; 0.3560 0.1348 0.9039; 0.3277 0.4132 0.1327; 0.4169 0.3994 0.3696; 0.3268 0.3984 0.6255; 0.4119 0.3865 0.8853; 0.4074 0.6503 0.1439; 0.3461 0.6376 0.3931; 0.3883 0.6386 0.6500; 0.3509 0.6318 0.9026; 0.3275 0.9014 0.1283; 0.4239 0.9014 0.3704; 0.3289 0.8977 0.6162; 0.3898 0.8816 0.8785; 0.6580 0.1191 0.1606; 0.6114 0.1107 0.4081; 0.6476 0.1083 0.6576; 0.6075 0.1074 0.9096; 0.5851 0.3567 0.1238; 0.6691 0.3520 0.3723; 0.5745 0.3494 0.6230; 0.6666 0.3465 0.8694; 0.6500 0.6143 0.1492; 0.6030 0.6108 0.4021; 0.6351 0.6078 0.6504; 0.6027 0.6067 0.8978; 0.5860 0.8613 0.1288; 0.6696 0.8548 0.3785; 0.5812 0.8528 0.6303; 0.6551 0.8549 0.8776; 0.9141 0.1144 0.1349; 0.8592 0.1379 0.3923; 0.8991 0.1267 0.6457; 0.8580 0.1275 0.8949; 0.8352 0.3828 0.1164; 0.9230 0.3956 0.3527; 0.8217 0.3947 0.6043; 0.9165 0.3868 0.8578; 0.9026 0.6266 0.1418; 0.8472 0.6353 0.3904; 0.8873 0.6238 0.6422; 0.8469 0.6275 0.8920; 0.8382 0.8820 0.1257; 0.9234 0.8974 0.3686; 0.8376 0.8779 0.6265; 0.9158 0.8815 0.8776"}}, "notes_on_the_results": {"doubts": ["In LDA the band with the layers changing roles settled on another way than in r²SCAN+rVV10, so its top (45.2 meV per formula unit) isn't counted as this route's barrier.", "The structure found as the free path's top lies no higher than an end of its path in HSE06 (-0.7 meV per formula unit), so it's no top there, and isn't given as a barrier.", "r²SCAN+rVV10 found no saddle near the free path's top, which was only relaxed across PET-MAD's path, and wasn't relaxed in other functionals.", "The free path's top lies at 0.76 eV a cell in PET-MAD and 0.73 in r²SCAN+rVV10, where an atom has moved 0.61 Å from the path. So the search is a poor guide here, and it wasn't tested that this saddle still joins the two states."]}, "run_times": ["tighter r²SCAN+rVV10 relaxations of the phases in our DFT code, 6 runs (95 atoms): 58 to 180 s each on 8 vCPUs (AMD EPYC, AMD EPYC 9755, Intel Xeon).", "one route's r²SCAN+rVV10 relaxations and elastic bands in our DFT code, with starts and steps from PET-MAD, 5 runs (95 atoms): 841 to 1,885 s each on 8 vCPUs (AMD EPYC, Intel Xeon).", "a search for paths with PET-MAD, and its r²SCAN+rVV10 saddles in our DFT code, 2 runs (95 atoms): 2,536 to 4,361 s each on 16 vCPUs (Intel Xeon).", "r²SCAN+rVV10 single points in our DFT code, with a search for lower electronic states and Bader charges (95 atoms): 3,005 s on 8 vCPUs (Intel Xeon).", "the phases, bands and saddle relaxed again in r²SCAN, in our DFT code, with steps from PET-MAD (95 atoms): 5,720 s on 8 vCPUs (Intel Xeon).", "tighter r²SCAN relaxations of the phases in our DFT code (95 atoms): 804 s on 8 vCPUs (Intel Xeon).", "r²SCAN single points in our DFT code, with a search for lower electronic states (95 atoms): 959 s on 8 vCPUs (Intel Xeon).", "the phases, bands and saddle relaxed again in PBEsol, in our DFT code, with steps from PET-MAD (95 atoms): 1,794 s on 8 vCPUs (Intel Xeon).", "tighter PBEsol relaxations of the phases in our DFT code (95 atoms): 228 s on 8 vCPUs (AMD EPYC).", "PBEsol single points in our DFT code, with a search for lower electronic states (95 atoms): 211 s on 8 vCPUs (Intel Xeon).", "the phases, bands and saddle relaxed again in LDA, in our DFT code, with steps from PET-MAD (95 atoms): 1,944 s on 8 vCPUs (Intel Xeon).", "tighter LDA relaxations of the phases in our DFT code (95 atoms): 221 s on 8 vCPUs (Intel Xeon).", "LDA single points in our DFT code, with a search for lower electronic states (95 atoms): 241 s on 8 vCPUs (Intel Xeon).", "HSE06 single points in our DFT code, with a search for lower electronic states (95 atoms): 5,223 s on 16 vCPUs (Intel Xeon).", "r²SCAN+rVV10 single points in our DFT code, with a search for lower electronic states and Berry phases (95 atoms): 2,025 s on 8 vCPUs (AMD EPYC).", "r²SCAN single points in our DFT code, with a search for lower electronic states and Berry phases (95 atoms): 2,253 s on 8 vCPUs (Intel Xeon).", "PBEsol single points in our DFT code, with a search for lower electronic states and Berry phases (95 atoms): 997 s on 8 vCPUs (Intel Xeon).", "LDA single points in our DFT code, with a search for lower electronic states and Berry phases (95 atoms): 679 s on 8 vCPUs (AMD EPYC).", "r²SCAN+rVV10 single points in our DFT code, with a search for lower electronic states (95 atoms): 351 s on 8 vCPUs (Intel Xeon).", "HSE06 single points in our DFT code, with a search for lower electronic states, 2 runs (95 atoms): 13 to 84 s each on one H100."]}